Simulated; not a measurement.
{"formula": "CaPu4O12", "space_group": "C2/m", "property": "refractive index and optical absorption", "method": {"name": "r²SCAN by independent particles, moved to HSE06's gap, without excitons, local fields, phonons or spin–orbit coupling", "program": "dft", "known_error": "We have no test on magnets, and in our tests on 54 other crystals with direct gaps over 1.2 eV, it missed the refractive index measured below the gap by 3% on average."}, "notes": ["Spin–orbit coupling, which is left out, splits a partly filled f shell, and may change the gap and this spectrum markedly.", "The onsets share the error of HSE06's gap. We have no test on such magnets, and in our tests on four magnetic dioxides of actinides HSE06 missed the measured gap by 0.3 eV on average.", "The remaining notes are on the crystal's structure and ground state.", "A partly filled 5f shell has several states in r²SCAN, and a calculation can end in one that is up to 0.1 eV per atom above the lowest, with another gap and another ranking of the magnetic orders. An order of the 5f electrons can distort a crystal far more here than it really does: in our tests it strained a cubic one by 3.5%.", "r²SCAN puts the filled 5f levels of plutonium too high and the empty ones too low, so the real gap may be much wider than r²SCAN's, as it was by 1.5 to 2 eV in our tests of three dioxides.", "r²SCAN can choose the wrong magnetic order, or give one to a crystal that really has none."], "caution": "Some of these results are doubtful; see the notes after them.", "structure": {"cell": {"a": 11.338, "b": 8.219, "c": 8.115, "beta": 133.54}, "sites": [["Ca", "2a", 0, 0, 0], ["Pu", "4e", 0.25, 0.25, 0], ["Pu", "4f", 0.25, 0.25, 0.5], ["O", "4i", 0.2271, 0, 0.4138], ["O", "4i", 0.2391, 0, 0.055], ["O", "8j", 0.0188, 0.2488, 0.8335], ["O", "8j", 0.2005, 0.2009, 0.667]], "relaxed_in": "r²SCAN", "starting_structure": "a calculated one from the Alexandria database"}, "values": {"refractive_index_at_long_wavelengths": 2.27, "electronic_permittivity": 5.15, "refractive_index_at_589_nm": 2.78, "refractive_index_at_589_nm_by_polarisation": {"at 5° from c": 2.33, "along b": 2.86, "nearly perpendicular to the bc plane": 3.08}, "birefringence_at_long_wavelengths": 0.306, "birefringence_at_589_nm": 0.749, "abbe_number": null, "onset_of_direct_absorption_at_1_per_μm_eV": 2.13, "onset_above_band_gap_eV": 0.01, "onset_of_direct_absorption_at_10_per_μm_eV": 2.17, "direct_absorption_at_589_nm_per_μm": 0, "efficiency_of_an_ideal_solar_cell_0.5_μm_thick_by_direct_absorption_percent": 20.0}, "ground_state": {"method": "r²SCAN", "program": "dft", "energy_above_hull_meV_per_atom": 131, "magnetic_order": "antiferromagnetic"}, "notes_on_the_results": {"notes": ["Every transition is moved up by 1.60 eV, which makes the least direct gap 2.11 eV, as in HSE06. That is also its band gap.", "The transition across r²SCAN's least direct gap is forbidden or nearly so: its Kane energy 2|p|²/m is under 0.01 eV. No transition at that point up to 3.0 eV higher has a mean Kane energy of 1 eV. But absorption is strong just above that gap, so the transition across the least direct gap doesn't describe the edge.", "The polarisations' onsets lie close together: their spread, from where one reaches 1 per μm to where all do, is 0.03 eV.", "Up to 9 eV, the mean ε₂, smoothed by 0.1 eV, has peaks of 1.9 at 2.3 eV, 3.8 at 3.0 eV, 2.4 at 3.7 eV and 4.4 at 7.2 eV.", "The mean index doesn't rise from 656 nm to 486, where it is 2.50 and 2.39, so it has no Abbe number.", "Sunlight (AM1.5G) offers 12.3 mA/cm² above the band gap of 2.11 eV, of which a film 500 nm thick on a mirror, with no reflection at its front, absorbs 12.0. With only the radiative loss of a perfect absorber with that gap, a film's efficiency would be 20.0%. That is as uncertain as the absorption near the edge.", "The shift exceeds the gap that it corrects, so the strength of the absorption near the edge is uncertain. Where that absorption is strong, the index is uncertain too, even at long wavelengths. In a magnet one shift for all transitions is crude, and those within an ion's own shell, which colour many such crystals, are missing. With Pu, spin–orbit coupling could lower the edge by anything from almost nothing to about 1.2 eV, and no value from this spectrum is corrected for that. If p, d or f levels of Pu form a band edge, spin–orbit coupling mixes them, which can brighten a weak or forbidden transition, though not one that parity forbids. r²SCAN misplaces the f levels of Pu, so the transitions from or to them are unreliable.", "The remaining notes are on the crystal's structure and ground state.", "The crystal's relaxation began in space group I4/mmm with 17 atoms in the primitive cell, and didn't keep that symmetry.", "The ground state's moments on plutonium are the spins alone, without the orbital moments that spin–orbit coupling brings. The real moments on plutonium, and their order, may be quite different, or they may vanish.", "Against the structure on which the magnetic orders were first compared, the lowest one's relaxation strains the crystal by up to 1.9% and shifts atoms by up to 0.27 Å.", "The ground state's band edges weren't searched for again with spin–orbit coupling, so its gap with that may be too wide."]}, "run_times": {"this_property": ["HSE06 single point with band energies, 2 runs (34 atoms, 16 k-points, bands at 3 k-points, spin-polarised): 13 to 28 min each on 32 vCPUs (Intel Xeon).", "PBEsol+U single point, 2 runs (34 atoms, 4 k-points, spin-polarised): 39 to 53 s each on 4 vCPUs (Intel Xeon).", "PBEsol+U search for the lowest filling of the orbitals (34 atoms, 4 k-points, spin-polarised, light settings): 3.0 min on 4 vCPUs (Intel Xeon).", "r²SCAN single point with independent-particle optics, 2 runs (34 atoms, 96 k-points, spin-polarised): 8.7 min (1 k-point for the optics, 151 empty bands) and 2.4 h (218 empty bands, k·p interpolation between the k-points) on 16 vCPUs (Intel Xeon).", "Together these used 63 vCPU-hours."]}}